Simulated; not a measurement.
{"formula": "Cs2CdSn3Se8", "space_group": "P2_12_12_1", "property": "relaxed structure and ground state", "method": {"name": "vdW-DF-cx", "program": "VASP 6.6.1", "in_general": "The crystal is relaxed with density functional theory in VASP, a plane-wave PAW code, using vdW-DF-cx, a nonlocal van der Waals functional, with spin. DFT starts from a learned potential's guess (PET-MAD or PET-OMat) where that lies near the starting structure, and from the starting structure too where the guess goes far. A few collinear magnetic orders are tried wherever a moment survives, and the relaxation keeps the starting symmetry unless such an order lowers it. All this is at 0 K, for perfectly ordered crystals, without zero-point energy, spin–orbit coupling or a Hubbard U. VASP gives the energies, forces and stresses, and our own optimiser moves the atoms and the cell, with the stress corrected for the finite cutoff."}, "structure": {"cell": {"a": 7.911, "b": 12.533, "c": 18.457}, "sites": [["Cs", "4a", 0.2414, 0.1839, 0.1576], ["Cs", "4a", 0.2498, 0.8819, 0.0489], ["Cd", "4a", 0.0168, 0.9964, 0.3458], ["Sn", "4a", 0.0052, 0.4804, 0.653], ["Sn", "4a", 0.2333, 0.421, 0.9836], ["Sn", "4a", 0.2411, 0.4403, 0.3231], ["Se", "4a", 0.0131, 0.1219, 0.9506], ["Se", "4a", 0.0205, 0.1126, 0.738], ["Se", "4a", 0.0294, 0.8712, 0.2294], ["Se", "4a", 0.0398, 0.8645, 0.4583], ["Se", "4a", 0.2351, 0.6339, 0.1601], ["Se", "4a", 0.2356, 0.6241, 0.9568], ["Se", "4a", 0.2439, 0.8557, 0.8512], ["Se", "4a", 0.2456, 0.6436, 0.3507]], "relaxed_in": "vdW-DF-cx", "starting_structure": "a measured one from the Crystallography Open Database", "before_relaxation": {"space_group": "P2_12_12_1", "cell": {"a": 7.934, "b": 12.734, "c": 18.539}, "sites": [["Cs", "4a", 0.2448, 0.1832, 0.1571], ["Cs", "4a", 0.2498, 0.8736, 0.0512], ["Cd", "4a", 0.0209, 0.9972, 0.3468], ["Sn", "4a", 0.01, 0.4796, 0.6529], ["Sn", "4a", 0.2336, 0.427, 0.9847], ["Sn", "4a", 0.2373, 0.4468, 0.3217], ["Se", "4a", 0.0069, 0.115, 0.9499], ["Se", "4a", 0.0128, 0.1049, 0.7381], ["Se", "4a", 0.0255, 0.8781, 0.2302], ["Se", "4a", 0.0344, 0.8698, 0.4599], ["Se", "4a", 0.2333, 0.6292, 0.1587], ["Se", "4a", 0.2357, 0.6217, 0.9516], ["Se", "4a", 0.2375, 0.8613, 0.8516], ["Se", "4a", 0.241, 0.6423, 0.3559]]}}, "values": {"volume_Å3_per_atom": 32.68, "density_g_per_cm3": 4.96, "formation_energy_eV_per_atom": -0.641, "band_gap_eV": 0.97, "least_direct_gap_eV": 0.97, "magnetic_order": "none"}, "measured": ["Measured at an unlisted temperature: a = 7.934 Å, b = 12.734 Å and c = 18.539 Å (Morris et al., Chemistry of Materials, 2013; COD 4001813). The relaxed volume is 2.3% smaller. In the measured cell, the relaxed fractional coordinates put every atom within 0.12 Å of its measured place."], "notes_on_the_results": {"notes": ["Relaxed Cs₂CdSn₃Se₈: space group P2_12_12_1, 56 atoms in the primitive cell, 32.68 Å³ per atom, 4.96 g/cm³", "Neighbours: Cs1 has 11 Se at 3.61 to 4.46 Å, 1 Cs at 4.28 Å, 4 Sn at 4.38 to 4.66 Å and 1 Cd at 4.42 Å [1 more Se at 5.09 Å]. Cs2 has 9 Se at 3.65 to 4.07 Å. Cd has 4 Se (1 at 2.64, 1 at 2.65 and 2 at 2.66 Å) [CdSe₄ tetrahedron, angles 95 to 119°]. Sn1, Sn2 and Sn3 have 4 Se at 2.50 to 2.62 Å [SnSe₄ tetrahedron, angles 97 to 119°]. Se1 and Se6 have 2 Sn at 2.58 to 2.61 Å (83 to 99° apart) and 3 Cs at 3.65 to 4.30 Å. Se2 has 2 Sn at 2.57 and 2.62 Å (96° apart) and 3 Cs (1 at 3.89, 1 at 3.94 and 1 at 4.42 Å). Se3 has 1 Sn at 2.50 Å, 1 Cd at 2.66 Å (Sn–Se–Cd 94°) and 3 Cs (1 at 3.76, 1 at 3.80 and 1 at 4.46 Å). Se4 has 1 Sn at 2.51 Å, 1 Cd at 2.66 Å (Sn–Se–Cd 96°) and 3 Cs (1 at 3.83, 1 at 3.96 and 1 at 4.11 Å). Se5 has 1 Sn at 2.51 Å, 1 Cd at 2.64 Å (Sn–Se–Cd 104°) and 1 Cs at 3.73 Å. Se7 has 1 Sn at 2.52 Å, 1 Cd at 2.65 Å (Sn–Se–Cd 97°) and 2 Cs at 3.61 and 3.66 Å. Se8 has 2 Sn at 2.59 and 2.60 Å (83° apart) and 2 Cs at 3.89 and 4.09 Å. The shortest Sn–Sn distance is 3.44 Å and Cd–Sn 3.79 Å.", "Formation energy: −0.641 eV per atom, from bcc Cs (space group Im-3m), hcp Cd (space group P6_3/mmc), white Sn (space group I4_1/amd; vdW-DF-cx puts this form 56 meV per atom lower than grey Sn) and trigonal Se (space group P3_121).", "Magnetism: no moments survive from a start with parallel spins.", "Band gap (vdW-DF-cx): 0.97 eV, direct, at Γ."]}, "run_times": {"this_calculation": ["The learned potential PET-MAD, first guess at the structure, which DFT may not use (56 atoms): 19 s on 4 vCPUs (AMD EPYC).", "VASP, vdW-DF-cx single point, 3 runs (56 atoms): from 15 min (4 k-points, spin-polarised, light settings) to 29 min (16 k-points) on 32 vCPUs, summing to 60 min.", "The learned potential PET-OMat, finite-difference Hessian to precondition DFT's relaxation, 2 runs (56 atoms): 26 to 29 s each on 4 vCPUs (AMD EPYC).", "VASP, vdW-DF-cx relaxation, 2 runs (56 atoms): 45 min (8 k-points, 3 steps) and 81 min (4 k-points, 7 steps) on 32 vCPUs (AMD EPYC).", "VASP, vdW-DF-cx single point with band energies (56 atoms, 12 k-points, bands at 53 k-points): 2.3 h on 32 vCPUs (Intel Xeon).", "Together these used 173 vCPU-hours."]}}